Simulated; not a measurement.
{"formula": "CuMg9O10", "space_group": "C2/m", "property": "Bader charges", "method": {"name": "r²SCAN, with Bader's analysis of the density", "program": "our DFT code", "known_error": "In our tests on over 100 crystals, our DFT code's and VASP's mean charges of an element differed by 0.01 e in the median, and by about 0.3 e at most, in perchlorates, where our DFT code's match a calculation with all the electrons."}, "notes": ["Sites are numbered by element in the order of the structure's list, and are given only where an element's atoms differ by 0.05 e or more.", "A Bader charge is not an oxidation state: in a salt it's usually smaller, and in an alloy it also counts how the atoms share the space.", "Our own script averages the atoms' charges, and gives any maximum of the density on a bond between two like atoms of a non-metal or metalloid to those atoms.", "The remaining notes are on the crystal's structure and ground state.", "r²SCAN can choose the wrong magnetic order, or give one to a crystal that really has none."], "caution": "The crystal's structure or ground state is in some doubt; see the notes after the results.", "values": {"mean_charges_e": {"Cu": 1.15, "Mg": 1.74, "O": -1.68}, "charges_of_unlike_sites_e": {"O1": -1.74, "O2": -1.61, "O3": -1.74, "O4": -1.74, "O5": -1.59}, "mean_basin_volumes_Å3": {"Cu": 8.8, "Mg": 4.4, "O": 13.7}}, "structure": {"cell": {"a": 12.826, "b": 2.993, "c": 9.899, "beta": 101.32}, "sites": [["Cu", "2a", 0, 0, 0], ["Mg", "2d", 0, 0.5, 0.5], ["Mg", "4i", 0.1009, 0, 0.3022], ["Mg", "4i", 0.1995, 0, 0.6004], ["Mg", "4i", 0.3023, 0, 0.898], ["Mg", "4i", 0.403, 0, 0.2004], ["O", "4i", 0.0498, 0, 0.6493], ["O", "4i", 0.1468, 0, 0.9523], ["O", "4i", 0.2517, 0, 0.2484], ["O", "4i", 0.3491, 0, 0.5487], ["O", "4i", 0.4468, 0, 0.8408]], "relaxed_in": "r²SCAN", "starting_structure": "a calculated one from the Materials Project"}, "ground_state": {"method": "r²SCAN", "program": "our DFT code", "energy_above_hull_meV_per_atom": 29, "magnetic_order": "antiferromagnetic"}, "notes_on_the_results": {"notes": ["The remaining notes are on the crystal's structure and ground state.", "Without a U, the gap in r²SCAN of a compound with moments on an open d shell can be several times too narrow."]}, "run_times": {"this_property": ["Our DFT code, r²SCAN single point with Bader charges (40 atoms, 135 k-points, spin-polarised): 54 s on 16 vCPUs (Intel Xeon)."]}}